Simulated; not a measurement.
{"series": "Knocking Ru, kicked with one shared ligand, off bare Ru(0001), along the normal, after a modification (1 in the cell, or 1.3 per nm²)", "what_changes": "the modifier, and with it the site", "about": "These values are gathered from the members' own records, and the series may have further members that aren't given here. A pair of members is compared in the methods that have both. The methods disagree on it if two put it in opposite orders, each by more than any stated margin, and it's otherwise too close to tell if one is within that margin. Signs are counted likewise. A percentage is null where the mean size is within the margin. Agreement between methods doesn't show that they're right.", "quantities": [{"quantity": "the least kick that takes it off, in eV", "methods_and_checks": ["Molecular dynamics in r²SCAN in VASP, on few k-points, with each threshold found to within 3%. Where surfaces are compared, each has one site, chosen for its few bonds to the host, and beside a foreign atom if any is. It needn't be the easiest site. A group's atoms all get the same velocity, and the threshold for a recoil of just one of them could be quite different. A sample was searched again in other functionals. Three thresholds in r²SCAN were checked against electron-beam damage. A threshold's largest part is the energy to free an atom, which was checked by 24 elements' cohesive energies, without zero-point or spin–orbit terms. In r²SCAN those are a mean of 0.36 eV (6%) off, and the differences between elements 0.51 eV (25%), of which 94% have the right sign. The three thresholds meet the marks that were set beforehand, but those differences miss theirs, of 20%, so a comparison between elemental solids is rough."], "members": [{"member": "added Cl: RuCl from atom 48, with 11 bonds to Ru", "r²SCAN": 8.61}, {"member": "added O: RuO from atom 49, with 11 bonds to Ru", "note": "Ru leaves.", "r²SCAN": 9.8}]}, {"quantity": "the frozen removal energy, in eV", "methods_and_checks": ["In VASP, on few k-points. The energy to take the kicked atoms far away with every atom frozen, theirs and the slab's, as single points on the r²SCAN structure. The slab and the free atoms are each neutral, and each the lowest that a few starting spins led to. The other methods start from r²SCAN's electronic states, and only rVV10 has long-range dispersion. Nothing relaxes, so it's more than a desorption energy. It can't be measured."], "members": [{"member": "added Cl: RuCl from atom 48, with 11 bonds to Ru", "r²SCAN": 8.63, "r²SCAN+rVV10": 9.21, "PBEsol": 10.28, "RPBE": 7.56}, {"member": "added O: RuO from atom 49, with 11 bonds to Ru", "r²SCAN": 9.95, "r²SCAN+rVV10": 10.46, "PBEsol": 11.29, "RPBE": 8.58}], "agreement": {"margin": 0.1, "all methods": {"on_each_member's_sign": {"agree": 2, "disagree": 0}, "on_each_pair's_order": {"agree": 1, "disagree": 0}}, "r²SCAN+rVV10 against r²SCAN": {"on_each_member's_sign": {"agree": 2, "disagree": 0}, "on_each_pair's_order": {"agree": 1, "disagree": 0}, "mean_difference": 0.545, "mean_absolute_difference_as_percent_of_the_mean_size": 5.9, "mean_absolute_difference_in_changes_between_members_as_percent_of_their_mean_size": 5.3}, "PBEsol against r²SCAN": {"on_each_member's_sign": {"agree": 2, "disagree": 0}, "on_each_pair's_order": {"agree": 1, "disagree": 0}, "mean_difference": 1.49, "mean_absolute_difference_as_percent_of_the_mean_size": 16.1, "mean_absolute_difference_in_changes_between_members_as_percent_of_their_mean_size": 23.5}, "RPBE against r²SCAN": {"on_each_member's_sign": {"agree": 2, "disagree": 0}, "on_each_pair's_order": {"agree": 1, "disagree": 0}, "mean_difference": -1.22, "mean_absolute_difference_as_percent_of_the_mean_size": 13.1, "mean_absolute_difference_in_changes_between_members_as_percent_of_their_mean_size": 22.7}}}]}